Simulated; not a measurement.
{"formula": "Sr3Zn3Ge2", "space_group": "Cmcm", "property": "plasma frequency and Fermi velocity", "method": {"name": "r²SCAN", "program": "The DFT code and BoltzTraP2 26.3.1", "known_error": "In our tests on 28 metals, its plasma frequencies missed the measured ones by 13% in the median and were mostly too high, most of all in the magnets Fe and FeSn, at 1.7 and 2.6 times the measured."}, "notes": ["BoltzTraP2 interpolated the bands from 258 irreducible k-points. The sums over the Fermi surface are at 300 K, without spin–orbit coupling. The plasma frequency is Drude's, unscreened. All electrons are taken to have one mean free path λ, which isn't calculated. Correlations that make electrons heavier are left out."], "values": {"plasma_frequency_eV": 2.09, "rms_fermi_velocity_1e5_m_per_s": 3.51, "resistivity_times_mean_free_path_1e-16_ohm_m2": 42.1, "lowest_plasma_frequency_eV": 1.45, "highest_plasma_frequency_eV": 2.87, "resistivity_times_mean_free_path_along_best_axis_1e-16_ohm_m2": 23.3, "resistivity_times_mean_free_path_along_worst_axis_1e-16_ohm_m2": 81.4}, "structure": {"cell": {"a": 4.315, "b": 11.81, "c": 16.49}, "sites": [["Sr", "4c", 0, 0.0625, 0.25], ["Sr", "8f", 0, 0.3526, 0.0908], ["Zn", "4c", 0, 0.7741, 0.25], ["Zn", "8f", 0, 0.0728, 0.0567], ["Ge", "8f", 0, 0.3558, 0.6141]], "relaxed_in": "r²SCAN", "starting_structure": "a calculated one from the Alexandria database"}, "ground_state": {"method": "r²SCAN", "program": "dft", "energy_above_hull_meV_per_atom": 65, "magnetic_order": "none"}, "notes_on_the_results": {"notes": ["The plasma frequency is 2.87 eV along a, 1.66 along b and 1.45 along c, with a root mean square of 2.09. On their own k-mesh, these sums have 0.36 states per eV and atom at the Fermi level.", "The resistivity times λ is 23.3 × 10⁻¹⁶ Ω m² along a, 62.1 along b and 81.4 along c, with a harmonic mean of 42.1."]}, "run_times": {"this_property": ["r²SCAN single point with band energies, 5 runs (16 atoms, 120 k-points): from 20 s (bands at 50 k-points) to 1.9 min (bands at 320 k-points) on 16 vCPUs, summing to 4.5 min.", "BoltzTraP2, band interpolation and Boltzmann transport, 3 runs (16 atoms, 8 bands): from 2 s (50 irreducible k-points) to 2 s (258 irreducible k-points) on 4 vCPUs (Intel Xeon), summing to 6 s.", "Together these used 72 vCPU-minutes."]}}